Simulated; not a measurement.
{"formula": "C8H8N4O2S", "space_group": "Cc", "property": "Bader charges", "method": {"name": "r²SCAN+rVV10, with Bader's analysis of the density", "program": "our DFT code", "known_error": "In our tests on over 100 crystals, our DFT code's and VASP's mean charges of an element differed by 0.01 e in the median, and by about 0.3 e at most, in perchlorates, where our DFT code's match a calculation with all the electrons."}, "notes": ["Sites are numbered by element in the order of the structure's list, and are given only where an element's atoms differ by 0.05 e or more.", "A Bader charge is not an oxidation state: in a salt it's usually smaller, and in an alloy it also counts how the atoms share the space.", "Our own script averages the atoms' charges, and gives any maximum of the density on a bond between two like atoms of a non-metal or metalloid to those atoms.", "The remaining notes are on the crystal's structure and ground state.", "In a crystal of molecules, the gap in r²SCAN+rVV10 was typically 35 to 45% narrower than by G₀W₀ in our tests."], "values": {"mean_charges_e": {"C": 0.07, "H": 0.17, "O": -1.38, "N": -0.45, "S": 2.61}, "charges_of_unlike_sites_e": {"C1": -0.03, "C2": -0.02, "C3": -0.02, "C4": -0.01, "C5": -0.03, "C6": 1.08, "C7": -0.13, "C8": -0.24, "H1": 0.08, "H2": 0.08, "H3": 0.1, "H4": 0.56, "H5": 0.14, "H6": 0.17, "H7": 0.11, "H8": 0.1, "N1": -0.08, "N2": -0.08, "N3": -0.76, "N4": -0.87}, "mean_basin_volumes_Å3": {"C": 10.4, "H": 5.4, "O": 16.8, "N": 14.7, "S": 6.8}}, "structure": {"cell": {"a": 22.81, "b": 4.97, "c": 8.725, "beta": 111.26}, "sites": [["C", "4a", 0, 0.0343, 0], ["C", "4a", 0.0067, 0.4228, 0.176], ["C", "4a", 0.061, 0.0835, 1.0081], ["C", "4a", 0.0679, 0.4667, 0.1843], ["C", "4a", 0.0948, 0.299, 0.0999], ["C", "4a", 0.2819, 0.2059, 0.4208], ["C", "4a", 0.3424, 0.2138, 0.3954], ["C", "4a", 0.4735, 0.294, 0.5833], ["H", "4a", 0.0826, 0.0491, 0.4451], ["H", "4a", 0.0948, 0.3685, 0.7576], ["H", "4a", 0.1422, 0.3368, 0.105], ["H", "4a", 0.2613, 0.2199, 0.942], ["H", "4a", 0.3414, 0.3409, 0.2926], ["H", "4a", 0.3595, 0.0136, 0.3833], ["H", "4a", 0.4735, 0.3636, 0.9333], ["H", "4a", 0.485, 0.0517, 0.2403], ["O", "4a", 0.3889, 0.2279, 0.7171], ["O", "4a", 0.3875, 0.3469, 0.0672], ["N", "4a", 0.2034, 0.0632, 0.4844], ["N", "4a", 0.2024, 0.3229, 0.481], ["N", "4a", 0.2504, 0.4186, 0.4412], ["N", "4a", 0.2531, 0.0137, 0.9477], ["S", "4a", 0.3977, 0.3653, 0.5807]], "relaxed_in": "r²SCAN+rVV10", "starting_structure": "a measured one from the Crystallography Open Database"}, "ground_state": {"method": "r²SCAN+rVV10", "program": "our DFT code", "energy_above_hull_meV_per_atom": 304, "magnetic_order": "none"}, "notes_on_the_results": {"notes": ["The remaining notes are on the crystal's structure and ground state.", "Its volume ends 9% smaller than in the measured structure from which it began. The calculation leaves out thermal and zero-point expansion."]}, "run_times": {"this_property": ["Our DFT code, r²SCAN+rVV10 single point with Bader charges (46 atoms, 96 k-points): 37 s on 16 vCPUs (AMD EPYC)."]}}